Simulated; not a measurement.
{"formula": "ThSnI6", "space_group": "P-31c", "property": "lattice thermal conductivity", "of": {"temperature_K": 300}, "method": {"name": "the phonons' Boltzmann equation with three-phonon, four-phonon and isotope scattering, and wave-like tunnelling between branches, on forces from r²SCAN+rVV10", "program": "The DFT code, phono3py 4.13 and FourPhonon 1.3, with our own scripts for the force constants", "known_error": "In our test of r²SCAN near 300 K on 7 crystals with such strongly damped phonons, it was typically a factor of 1.4 from the measured value, and mostly too low."}, "notes": ["The crystal is taken as perfectly ordered, and any mixing of its elements on one kind of site, as in a solid solution, would usually lower the conductivity, and greatly if their masses differ widely.", "The conductivity is a mean over directions, for the perfect lattice as it is at 0 K, whether or not that survives to this temperature.", "The force constants were fitted to the forces in 84 randomly displaced supercells, with Born charges found by perturbation theory with r²SCAN.", "The strongest bonds set the cubic forces' share, which says little of a loosely held atom.", "The carriers' medians are weighted by the heat that each mode carries, and that of the free path needn't be the product of the other two. These medians follow whichever modes still carry the heat, so more scattering can raise them.", "Branches are counted from the lowest at each wavevector.", "The phonons' mesh has 405 wavevectors, and a listed mode's share of the heat is that of all its equivalent wavevectors together. The modes nearest Γ also stand for the longer waves that the mesh misses, so their shares, and those of the lowest frequencies, depend on the mesh. The four-phonon rates are sampled at random, so the lifetime and share of a mode that is scattered mostly that way can be far off.", "Tunnelling between branches is in the conductivity, and is left out of the shares of the heat and of the medians.", "Wavevectors q are in the reciprocal axes of the conventional cell.", "The vibrations are calculated without spin–orbit coupling, which can shift them with such heavy atoms.", "The remaining notes are on the crystal's structure and ground state.", "The gap of a halide in r²SCAN+rVV10 is typically 25 to 35% too narrow, by our tests.", "With spin–orbit coupling a gap in r²SCAN+rVV10 is usually too narrow, so it needn't be nearer the real one than the gap without."], "caution": "Some of these results are doubtful; see the notes after them.", "structure": {"cell": {"a": 7.571, "c": 13.997}, "sites": [["Th", "2c", "1/3", "2/3", 0.25], ["Sn", "2b", 0, 0, 0], ["I", "12i", -0.0092, 0.3415, 0.1257]], "relaxed_in": "r²SCAN+rVV10", "starting_structure": "a calculated one from the Materials Project"}, "values": {"conductivity_W_per_m_K": 0.39, "conductivity_by_axis_W_per_m_K": {"a": 0.35, "b": 0.35, "c": 0.49}, "isotopically_pure_conductivity_W_per_m_K": 0.39, "conductivity_in_100_nm_grains_W_per_m_K": 0.36, "conductivity_by_axis_within_one_100_nm_grain_W_per_m_K": {"a": 0.32, "b": 0.32, "c": 0.46}, "frequency_below_which_heat_is_carried_in_100_nm_grains_cm-1": {"50%": 24, "90%": 111}, "percent_of_heat_by_the_lowest_three_branches_in_100_nm_grains": 49, "lattice_thermal_diffusivity_mm2_per_s": 0.42, "isochoric_heat_capacity_MJ_per_m3_K": 0.94, "heat_carriers": {"median_free_path_nm": 5.4, "median_speed_km_per_s": 0.99, "median_lifetime_ps": 6.3, "percent_of_heat_capacity_that_carries_half_the_heat": 1.9}, "frequency_below_which_heat_is_carried_cm-1": {"50%": 21, "90%": 106}, "percent_of_heat_by_frequency_cm-1": {"0 to 20": 48, "20 to 40": 28, "40 to 60": 5, "60 to 80": 3, "80 to 100": 5, "100 to 120": 4, "120 to 140": 4, "over 140": 4}, "percent_of_heat_by_branch": {"1": 19, "2": 17, "3": 18, "4": 4, "5": 4, "6": 2, "7 to 48": 36}, "modes_that_carry_the_most_heat": [{"branch": 3, "at": "q = (1/9, 0, 0)", "equivalent_wavevectors": 6, "frequency_cm-1": 13, "speed_km_per_s": 2.2, "lifetime_ps": 20, "percent_of_heat": 6.0}, {"branch": 3, "at": "q = (1/9, 0, 1/5)", "equivalent_wavevectors": 12, "frequency_cm-1": 17, "speed_km_per_s": 2.0, "lifetime_ps": 9.5, "percent_of_heat": 4.0}, {"branch": 2, "at": "q = (1/9, 0, 1/5)", "equivalent_wavevectors": 12, "frequency_cm-1": 10, "speed_km_per_s": 1.3, "lifetime_ps": 20, "percent_of_heat": 3.8}, {"branch": 1, "at": "q = (1/9, 0, 1/5)", "equivalent_wavevectors": 12, "frequency_cm-1": 8, "speed_km_per_s": 1.2, "lifetime_ps": 26, "percent_of_heat": 3.7}, {"branch": 1, "at": "q = (1/9, 0, 0)", "equivalent_wavevectors": 6, "frequency_cm-1": 7, "speed_km_per_s": 1.1, "lifetime_ps": 38, "percent_of_heat": 3.3}, {"branch": 2, "at": "q = (1/9, 0, 0)", "equivalent_wavevectors": 6, "frequency_cm-1": 8, "speed_km_per_s": 1.4, "lifetime_ps": 25, "percent_of_heat": 3.1}, {"branch": 3, "at": "q = (0, 0, 1/5)", "equivalent_wavevectors": 2, "frequency_cm-1": 11, "speed_km_per_s": 2.2, "lifetime_ps": 23, "percent_of_heat": 2.2}, {"branch": 1, "at": "q = (1/9, 0, 2/5)", "equivalent_wavevectors": 12, "frequency_cm-1": 13, "speed_km_per_s": 1.1, "lifetime_ps": 13, "percent_of_heat": 1.4}], "heat_capacity_weighted_anharmonic_linewidth_percent_of_frequency": 5.7, "cubic_forces_at_classical_thermal_displacements_percent_of_harmonic": 25, "four_phonon_percent_of_heat_carrying_phonons_scattering": 20, "tunnelling_percent_of_conductivity": 35}, "ground_state": {"method": "r²SCAN+rVV10", "program": "dft", "energy_above_hull_meV_per_atom": 39, "magnetic_order": "none"}, "notes_on_the_results": {"notes": ["The conductivity would be 19% higher without four-phonon scattering, and unchanged in the relaxation-time approximation.", "Our own correction for the longest sound waves, which phono3py's mesh samples poorly, gives 8% of the conductivity.", "The grains' walls are taken to scatter every phonon. The conductivity in grains includes 0.14 W/(m K) of tunnelling, which was calculated again with the walls' scattering added to the modes' widths. The values by axis within one grain include tunnelling.", "Tunnelling isn't calculated again for the mean values without four-phonon scattering and with one isotope of each element, but is held at 0.14 W/(m K).", "By the fitted force constants, the lowest optical mode at Γ is 26 cm⁻¹, with 88% of its kinetic energy on I and 12% on Sn; and the lowest mode of the waves that double the cell, at A, is 16 cm⁻¹, moving the atoms mostly perpendicular to c, with 72% of its kinetic energy on I and 18% on Th. Under 40 cm⁻¹ the fit can be off by tens of cm⁻¹, and can hide a weak instability. A mode can be low because its atoms are heavy, so these shares needn't show which atom is held most loosely.", "At 300 K its phonons are strongly damped. Heat then also shifts their frequencies, which is left out, and can change the value by a third or more.", "A separate calculation of its harmonic spectrum, by frozen waves, found no imaginary mode at its own wavevectors."]}, "run_times": {"this_property": ["Drawing of randomly displaced supercells: 1 s on 4 vCPUs (AMD EPYC).", "r²SCAN+rVV10 single point, 86 runs: from 10 s (48 atoms, 2 k-points) to 51 s (80 atoms, 4 k-points) on 16 vCPUs (AMD EPYC), summing to 29 min.", "r²SCAN+rVV10 single point, 2 runs (48 atoms, 1 k-point): 25 to 27 s each on 4 vCPUs (AMD EPYC).", "r²SCAN DFPT permittivity and Born charges with their ground state (16 atoms, 32 k-points, further k-points of its own for the field's response): 35 s on 16 vCPUs (AMD EPYC).", "phono3py and FourPhonon, phonon Boltzmann transport with three-phonon scattering and randomly sampled four-phonon processes, after a fit of force constants to given forces (16 atoms, 405 three-phonon q-points): 3.2 min on 16 vCPUs (AMD EPYC).", "Together these used 8.7 vCPU-hours."]}}